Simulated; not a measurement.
{"material": "amorphous Si₈₄B₁₆ oxynitride with 83% N", "family": "silicate glasses and oxynitrides", "design": {"base": "Si", "second": "B", "second_percent": 16, "third": null, "third_percent": 0, "fourth": null, "fourth_percent": 0, "nitrogen": 83}, "nominal_atomic_percent": {"B": 6.79, "N": 47.78, "O": 9.79, "Si": 35.64}, "method": "The learned potential PET-MAD-S 1.6 cooled 6 melts of about 99 atoms (starting temperature 3800 to 4300 K) at 110 to 120 K/ps, with its pressure corrected to DFT's, to 45% of their starting temperature, and then to 300 K in a few ps. r²SCAN+rVV10 then relaxed each glass's atoms and volume at 0 K. Springs kept the hot anions from pairing. So fast a quench leaves more disorder than a real glass has, and the composition may really crystallise or unmix. VASP then calculated the cells in r²SCAN+rVV10 at one k-point, without spin. A cell counts as relaxed if no force is over 0.15 eV/Å. A learned potential proposes how the ions follow a strain or a field, and directions in which it slides are pinned. That can leave one cell's modulus a fifth too high. The moduli are Voigt's averages, an upper bound. Neighbours are counted within 1.32 times the cation's usual distance to its three nearest anions, and their means are over the cations. The mean bond length averages each kind of bond's median. The formation energy is from the elements' crystals and molecules, whose runs had their own cutoff and k-meshes, with no correction. The electrons' responses are plain r²SCAN's. The spectrum is of independent electrons on a finer mesh, with the empty bands raised by HSE06's shift. Tauc's line is fitted where α is 30,000 to 200,000 per cm, and no gap is given where it ends well below the cells' lowest transitions. The index is at 633 nm, from ε∞ in a finite field, with that spectrum's dispersion.", "check_against_measurements": {"summary": "Against measurements on dense films and bulk glasses of oxides and oxynitrides, this method's mean error, and its root-mean-square error in a change, were: density 1% low and 5% (45 cases); Young's modulus 18% low and 21% (29 cases); index 1% high and 3% (34 cases); dielectric constant κ 3% low and 37% (76 cases); Tauc gap 13% low and 23% (31 cases, and 1 with no value). Over amorphous materials of all sorts, they were 1% high and 2% for 50 bond lengths, and 1% high and 13% for 53 coordination numbers. No formation energy or thermal conductivity was compared.", "properties": {"density": {"bar": "met", "least_change_taken_as_resolved": "12%"}, "Young's modulus": {"bar": "missed, with an error in a change of 21% (23% among films), against a bar of 11% and 64% for predicting no change", "least_change_taken_as_resolved": "26%"}, "refractive index": {"bar": "missed, with an error in a change of 4.1% among films, against a bar of 3.5% and 19% for predicting no change", "least_change_taken_as_resolved": "7%"}, "dielectric constant κ": {"bar": "missed, with an error in a change of 37% (45% among films), against a bar of 15% and 90% for predicting no change", "least_change_taken_as_resolved": "45%"}, "Tauc gap": {"bar": "missed, with an error in a change of 23%, against a bar of 9% and 39% for predicting no change", "least_change_taken_as_resolved": "26%"}, "mean bond length": {"bar": "missed, with an error in a change of 2.7% among films, against a bar of 2% and 22% for predicting no change", "least_change_taken_as_resolved": "4%"}, "mean coordination number": {"bar": "missed, with an error in a change of 13% (15% among films), against a bar of 10% and 69% for predicting no change", "least_change_taken_as_resolved": "17%"}}}, "caution": "Some of these results are doubtful; see the notes after them.", "density_g_per_cm3": {"mean": 2.876, "standard_error": 0.036, "cells": 6}, "youngs_modulus_gpa": {"mean": 218.459, "standard_error": 5.914, "cells": 6}, "refractive_index": {"mean": 1.939, "standard_error": 0.009, "cells": 4}, "static_dielectric_constant": {"mean": 7.419, "standard_error": 0.147, "cells": 4}, "tauc_gap_ev": {"mean": 4.565, "standard_error": 0.132, "cells": 4}, "mean_coordination": {"mean": 3.845, "standard_error": 0.027, "cells": 6}, "mean_bond_length_angstrom": {"mean": 1.693, "standard_error": 0.002, "cells": 6}, "formation_energy_ev_per_atom": {"mean": -1.301, "standard_error": 0.013, "cells": 6}, "reuss_lower_bound_on_youngs_modulus_gpa": 209.13, "neighbours": {"B": {"N": {"number": 2.65, "median_distance_angstrom": 1.46}, "O": {"number": 0.325, "median_distance_angstrom": 1.385}}, "N": {"B": {"number": 0.373, "median_distance_angstrom": 1.46}, "Si": {"number": 2.62, "median_distance_angstrom": 1.741}}, "O": {"B": {"number": 0.224, "median_distance_angstrom": 1.385}, "Si": {"number": 1.828, "median_distance_angstrom": 1.627}}, "Si": {"N": {"number": 3.509, "median_distance_angstrom": 1.741}, "O": {"number": 0.5, "median_distance_angstrom": 1.627}}}, "spectrum": {"note": "Near and below the gap it includes the defect states that so fast a quench leaves.", "photon_energy_ev": [3.6, 4.1, 4.6, 5.1, 5.6, 6.1, 6.6, 7.1, 7.6], "epsilon_2": [0.008, 0.03, 0.085, 0.184, 0.423, 0.871, 1.408, 1.841, 2.349]}, "notes_on_the_results": {"known_limit": "Over the 6 cells of amorphous Si₈₄B₁₆ oxynitride with 83% N, 3 of the 40 B atoms have only two neighbours. The learned potential's fast quench often leaves such atoms, so boron's coordination here, and the properties that depend on it, needn't be a real glass's.", "remarks": ["HSE06's highest filled and lowest empty levels at Γ, which may be a defect's, lie 3.76, 4.24, 2.99, 3.50 eV apart in the cells. It puts the six levels on each side of the gap 0.93 eV further apart, on average, than r²SCAN does.", "Tauc's line is fitted to the cells' mean r²SCAN spectrum of independent electrons, raised by that much, where α is 30,000 to 200,000 cm⁻¹. α first reaches 10,000 cm⁻¹ at 4.65 eV and 100,000 cm⁻¹ at 6.00 eV.", "The cells' own indices are 1.932, 1.943, 1.920, 1.962, and those cells' mean density is 2.826 g/cm³."]}, "run_times": ["melt and quench on the learned potential PET-MAD-S 1.6 (with VASP's single points, to correct its pressure), 6 runs (97 to 101 atoms): 5,045 to 7,434 s each on 4 vCPUs (AMD EPYC, Intel Xeon).", "r²SCAN+rVV10 relaxation in VASP, 6 runs (97 to 101 atoms): 159 to 743 s each on 16 vCPUs (AMD EPYC, Intel Xeon).", "r²SCAN response to a field in VASP, 4 runs (97 to 101 atoms): 464 to 848 s each on 16 vCPUs (AMD EPYC, Intel Xeon).", "r²SCAN+rVV10 force constants in VASP, 4 runs (97 to 101 atoms): 328 to 3,524 s each on 16 vCPUs (AMD EPYC, Intel Xeon).", "r²SCAN+rVV10 elastic constants in VASP, 6 runs (97 to 101 atoms): 611 to 1,071 s each on 16 vCPUs (AMD EPYC).", "HSE06 levels in VASP, 4 runs (97 to 101 atoms): 94 to 154 s each on 16 vCPUs (AMD EPYC).", "r²SCAN optical spectrum in VASP, 4 runs (97 to 101 atoms): 221 to 496 s each on 16 vCPUs (AMD EPYC, Intel Xeon)."]}